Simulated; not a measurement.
{"formula": "Ti2RuIr", "space_group": "Fm-3m", "property": "Mössbauer parameters", "of": {"nucleus": "99Ru"}, "method": {"name": "r²SCAN", "program": "dft", "known_error": "In our tests its isomer shifts missed 11 measured ones by 0.06 mm/s on average, of a range of 1.9."}, "notes": ["The parameters are for atoms at rest. Velocities are for the γ ray of 89.4 keV.", "The hyperfine field rests on the calculated magnetic order, leaves out its orbital and dipolar parts, which can be as large, and isn't given as a value. In our tests on two oxides, with parallel spins, it was 0.9 and 2.9 times the measured one.", "The isomer shift is against Ru metal, from the density at the nucleus by a straight line that is fitted to the measured shifts of 11 sites. Four of those are complex ions, which we calculated in salts of our own choice.", "The values leave out spin–orbit coupling."], "caution": "The crystal's structure or ground state is in some doubt; see the notes after the results.", "values": {"sites": {"Ru": {"isomer_shift_mm_per_s": -0.1, "quadrupole_coupling_mm_per_s": 0, "contact_hyperfine_field_T": null}}}, "structure": {"cell": {"a": 6.159}, "sites": [["Ti", "8c", 0.25, 0.25, 0.25], ["Ru", "4a", 0, 0, 0], ["Ir", "4b", 0.5, 0.5, 0.5]], "relaxed_in": "r²SCAN", "starting_structure": "a calculated one from the Materials Project"}, "ground_state": {"method": "r²SCAN", "program": "dft", "energy_above_hull_meV_per_atom": 35, "magnetic_order": "ferromagnetic", "kind_of_order_is_decided_in_this_method": false}, "notes_on_the_results": {"notes": ["At Ru the calculation gives a contact hyperfine field of −1.5 T, counted as positive along the crystal's net spin moment.", "By Löwdin's projections, Ru's d orbitals hold 7.46 electrons. These counts move charge from anions to cations, so they compare only between sites with like neighbours, and to about 0.03 electron.", "The remaining notes are on the crystal's structure and ground state.", "The magnetic order is undecided, since the lowest states are too close to rank with confidence. DFT often gives a metal weak moments that the real one lacks, so this one's may not be real."]}, "run_times": {"this_property": ["r²SCAN single point with electric field gradients (4 atoms, 26×26×26 k-mesh, spin-polarised): 41 s on 16 vCPUs (AMD EPYC).", "r²SCAN single point with electric field gradients (4 atoms, 19×19×19 k-mesh, spin-polarised): 57 s on 4 vCPUs (AMD EPYC).", "r²SCAN single point (4 atoms, 15×15×15 k-mesh, spin-polarised): 36 s on 4 vCPUs (AMD EPYC).", "Together these used 17 vCPU-minutes."]}}